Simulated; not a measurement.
{"formula": "Ni2MnTe3", "space_group": "C2/m", "property": "relaxed structure and formation energy", "method": {"name": "r²SCAN", "program": "dft", "known_error": "On magnetic metals in our tests, it missed measured formation enthalpies by 0.08 eV per atom and volumes by 2% on average. Its competing phases and elements may have used any of our builds. Put on one zero, their energies agreed within 0.13 meV per atom in nine of ten, but about one magnetic run in fifty ended in another state."}, "notes": ["A learned potential took the relaxation's first steps, and DFT finished it. No distortion of lower symmetry was looked for, except any that an order of spins or orbitals brings, so the crystal may be unstable against one.", "The values with spin–orbit coupling rest on a further run, with no atom moved and the spins started along c. All the others leave it out.", "The hull is built from a list of measured and predicted phases of these elements, in the same method. Most of those were relaxed by a learned potential and then loosely by DFT, which in a few left the potential's cell as it was.", "In our tests the cohesive energies of 22 transition metals missed by 0.4 eV per atom on average, and a compound carries its elements' errors in proportion.", "The states at the Fermi level are averaged over about 0.1 eV.", "A label such as Ni1 counts that element's sites, in the structure's order.", "r²SCAN can give a metal moments that are too large, or that the real one lacks, and can choose the wrong order."], "values": {"formation_energy_eV_per_atom": -0.269, "energy_above_hull_meV_per_atom": 64, "cohesive_energy_eV_per_atom": 3.49, "band_gap_eV": 0.0, "states_at_fermi_level_per_eV_per_atom": 0.66, "unenhanced_sommerfeld_coefficient_mJ_per_K2_per_mol_of_atoms": 1.55, "density_g_per_cm3": 6.89, "volume_Å3_per_atom": 22.3, "magnetic_order": "ferrimagnetic", "kind_of_order_is_decided_in_this_method": true, "net_moment_μB_per_formula_unit": 2.62, "formation_energy_with_spin_orbit_eV_per_atom": -0.262, "band_gap_with_spin_orbit_eV": 0.0, "states_at_fermi_level_with_spin_orbit_per_eV_per_atom": 0.66, "dimensions_of_bonding": 3, "is_polar": false, "nearest_neighbours_Å": {"Ni–Te": 2.47, "Ni–Mn": 2.7}, "neighbours": {"Ni1": "4 Te (1 at 2.47 and 3 at 2.50 Å), 1 Ni at 2.69 Å and 2 Mn at 3.01 Å [NiTe₄ tetrahedron, angles 103 to 116°]", "Ni2": "4 Te (2 at 2.49, 1 at 2.50 and 1 at 2.52 Å), 2 Ni at 2.61 Å and 1 Mn at 2.70 Å [NiTe₄ tetrahedron, angles 103 to 117°]", "Mn": "3 Ni (1 at 2.70 and 2 at 3.01 Å) and 6 Te at 2.70 to 2.99 Å [MnTe₆ octahedron, uneven bonds, angles 79 to 101°]", "Te1": "2 Ni at 2.47 and 2.50 Å and 2 Mn at 2.73 Å", "Te2": "3 Ni (2 at 2.49 and 1 at 2.52 Å) and 3 Mn (1 at 2.87 and 2 at 2.99 Å)", "Te3": "3 Ni at 2.50 Å and 1 Mn at 2.70 Å"}, "shortest_distances_of_other_pairs_Å": {"Mn–Mn": 3.91}, "lowest_mixture_of_other_formulas": [{"formula": "Ni3Te4", "space_group": "Fd-3m", "share_of_atoms": 0.389, "formation_energy_eV_per_atom": -0.221, "structure_is_by_analogy": true}, {"formula": "MnTe", "space_group": "P4/nmm", "share_of_atoms": 0.333, "formation_energy_eV_per_atom": -0.607, "structure_is_from": "our own calculations"}, {"formula": "Ni3Te2", "space_group": "R32", "share_of_atoms": 0.278, "formation_energy_eV_per_atom": -0.162, "structure_is_by_analogy": true}], "energy_above_that_mixture_meV_per_atom": 64}, "structure": {"cell": {"a": 19.72, "b": 3.915, "c": 6.997, "beta": 97.87}, "sites": [["Ni", "4i", 0.047, 0, 0.1587], ["Ni", "4i", 0.2842, 0, 0.5909], ["Mn", "4i", 0.3497, 0, 0.9555], ["Te", "4i", 0.0794, 0, 0.8298], ["Te", "4i", 0.2537, 0, 0.2298], ["Te", "4i", 0.4122, 0, 0.635]], "relaxed_in": "r²SCAN", "before_relaxation": {"source": "a calculated one from the Alexandria database", "space_group": "C2/m", "cell": {"a": 19.303, "b": 3.885, "c": 6.949, "beta": 97.06}, "sites": [["Ni", "4i", 0.0473, 0, 0.1571], ["Ni", "4i", 0.2841, 0, 0.5876], ["Mn", "4i", 0.3515, 0, 0.9489], ["Te", "4i", 0.083, 0, 0.8267], ["Te", "4i", 0.2517, 0, 0.219], ["Te", "4i", 0.4147, 0, 0.6285]]}}, "notes_on_the_results": {"notes": ["Through its 4 Te, Ni1 shares edges with 1 Ni and 2 Mn, and corners with 4 Ni (Ni–Te–Ni 103 to 108°) and 2 Mn. Through its 4 Te, Ni2 shares a face with 1 Mn, edges with 2 Ni, and corners with 4 Ni (Ni–Te–Ni 103 to 108°) and 7 Mn. Through its 6 Te, Mn shares a face with 1 Ni, edges with 2 Ni and 4 Mn, and corners with 9 Ni.", "The formation energy is relative to ferromagnetic fcc Ni, antiferromagnetic δ-Mn (lower in r²SCAN than its usual form) and trigonal Te.", "Another structure of this formula, one from OQMD in space group P2_1/m, lies 16 meV per atom below the crystal. That structure has a formation energy of −0.285 eV per atom and 23.2 Å³ per atom, and is listed with 12 atoms in its primitive cell. On its own mesh of k-points, that structure's gap is zero in r²SCAN (a full calculation may find another magnetic order, and a gap that differs by about 1 eV).", "The MnTe in the mixture lies 49 meV per atom below its usual form, which is in space group P6_3/mmc (COD 1537607).", "The Ni₃Te₂ in the mixture lies 14 meV per atom below a measured form, which is in space group P2_1/m (COD 1533591)."]}, "run_times": {"relaxation_and_ground_state": ["The learned potential PET-OMat, first guess at the structure, which DFT may not use (12 atoms): 9 s on 4 vCPUs (AMD EPYC).", "r²SCAN single point (12 atoms, 36 k-points, spin-polarised): 2.3 min on 4 vCPUs (Intel Xeon).", "r²SCAN relaxation, 3 runs (spin-polarised): from 29 s (12 atoms, 160 k-points, 6 steps) to 40 s (24 atoms, 80 k-points, 5 steps) on 16 vCPUs (AMD EPYC), summing to 1.7 min.", "r²SCAN single point, 42 runs (spin-polarised): from 7 s (12 atoms, 160 k-points, light settings) to 53 s (24 atoms, 200 k-points) on 16 vCPUs, summing to 15 min.", "r²SCAN single point with band energies (12 atoms, 400 k-points, bands at 254 k-points, spin-polarised): 57 s on 16 vCPUs (AMD EPYC).", "r²SCAN single point with density of states (12 atoms, 100 k-points, 800-point k-mesh for the density of states, spin-polarised): 36 s on 16 vCPUs (AMD EPYC).", "r²SCAN+SOC single point with density of states (12 atoms, 100 k-points, 800-point k-mesh for the density of states): 4.1 min on 16 vCPUs (Intel Xeon).", "Together these used 6.1 vCPU-hours."]}}